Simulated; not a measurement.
{"series": "A film of tetragonal (P4mm) PbTiO₃ (001), 17 cation planes thick, ending in TiO₂, at the polar bulk's lattice, between Pt(001) electrodes", "what_changes": "the interlayer, one plane thick, at the top face", "about": "These values are gathered from the members' own records, and the series may have further members that aren't given here. A pair of members is compared in the methods that have both. The methods disagree on it if two put it in opposite orders, each by more than any stated margin, and it's otherwise too close to tell if one is within that margin. Signs are counted likewise. A percentage is null where the mean size is within the margin. Agreement between methods doesn't show that they're right.", "quantities": [{"quantity": "the electron barrier at the top electrode, with the polarisation pointing towards it, with HSE06's band edges, in eV", "methods_and_checks": ["Each is a shorted, periodic stack at 0 K, relaxed in r²SCAN+rVV10 in VASP from one domain, with interfaces that the learned potential PET-MAD proposed. The other methods are single points on that structure. The electrodes are strained onto the film, by amounts and in cells that can differ between members. An alloy is one ordered arrangement. A stack with an electrode of pure Fe, Co or Ni has collinear spin, and any other has no spin, even if it's magnetic. A barrier is the distance from the Fermi level to the film's band edge, extrapolated to its outermost cations along the straight line of the electrostatic potential at its middle's atoms, whose slope is the field. In a polar (001) fluorite that line is fitted with a tail from each face, which falls to 31% a plane, so its field is the one that the middle would have without the faces' distortions. The values with HSE06's edges are r²SCAN+rVV10's, moved by HSE06's shift of the edge in the film's bulk, so for one bulk their changes are r²SCAN+rVV10's own. These ideal interfaces miss our marks against measured ones, which are rough, oxidised and full of defects. Our 52 barriers with HSE06's edges are a mean of 0.6 eV (28%) off, counting three that we couldn't calculate as wholly wrong, and their changes between electrodes 0.47 eV (94%), with 71% of signs right. In GaN the Fermi level always came out too near the valence band, by up to 1.2 eV. In our own tests, HSE06 in the whole stack differed from its edges alone by a mean of 0.15 eV, and by up to 0.7 (25%). An electrode twice as thick moved two stacks' barriers by up to 0.07 eV (3%), and Quantum ESPRESSO matched VASP's PBEsol barriers to a mean of 0.01 eV (under 1%). Faces of nearly the same energy can have very different barriers, and the search can miss a lower one. Between HfO₂, Hf₀.₅Zr₀.₅O₂ and ZrO₂ on one electrode, beyond the usual shift between those films, 30% of the barriers differed by over 0.25 eV (14% of their mean), and the worst by 2.5 eV, which can reverse the change on switching. So such a difference may come from the face that was found, and not from the film or electrode."], "members": [{"member": "Al in place of all the outermost cations", "note": "Polarised downwards: Its polarisation reversed. The film is reconstructed at both faces, which can move a barrier by several tenths of an eV. It has doubts on the k-mesh and a band edge that may pin a lower method. "}, {"member": "Hf in place of all the outermost cations", "note": "It has doubts on the k-mesh and a band edge that may pin a lower method.", "HSE06's edges on r²SCAN+rVV10's line-up": 2.24}, {"member": "Nb in place of all the outermost cations", "note": "It has doubts on a band edge that may pin a lower method.", "HSE06's edges on r²SCAN+rVV10's line-up": 1.3}, {"member": "Sn in place of all the outermost cations", "note": "It has doubts on the k-mesh and a band edge that may pin a lower method. "}, {"member": "Zr in place of all the outermost cations", "note": "It has doubts on the k-mesh, carriers that may spill into the film in r²SCAN+rVV10 and a band edge that may pin a lower method.", "HSE06's edges on r²SCAN+rVV10's line-up": 2.34}, {"member": "no change", "note": "It has doubts on a band edge that may pin a lower method.", "HSE06's edges on r²SCAN+rVV10's line-up": 0.86}]}, {"quantity": "the electron barrier at the top electrode, with the polarisation pointing towards it, in eV", "methods_and_checks": ["Each is a shorted, periodic stack at 0 K, relaxed in r²SCAN+rVV10 in VASP from one domain, with interfaces that the learned potential PET-MAD proposed. The other methods are single points on that structure. The electrodes are strained onto the film, by amounts and in cells that can differ between members. An alloy is one ordered arrangement. A stack with an electrode of pure Fe, Co or Ni has collinear spin, and any other has no spin, even if it's magnetic. A barrier is the distance from the Fermi level to the film's band edge, extrapolated to its outermost cations along the straight line of the electrostatic potential at its middle's atoms, whose slope is the field. In a polar (001) fluorite that line is fitted with a tail from each face, which falls to 31% a plane, so its field is the one that the middle would have without the faces' distortions. These ideal interfaces miss our marks against measured ones, which are rough, oxidised and full of defects. Our 52 barriers with HSE06's edges are a mean of 0.6 eV (28%) off, counting three that we couldn't calculate as wholly wrong, and their changes between electrodes 0.47 eV (94%), with 71% of signs right. In GaN the Fermi level always came out too near the valence band, by up to 1.2 eV. In our own tests, HSE06 in the whole stack differed from its edges alone by a mean of 0.15 eV, and by up to 0.7 (25%). An electrode twice as thick moved two stacks' barriers by up to 0.07 eV (3%), and Quantum ESPRESSO matched VASP's PBEsol barriers to a mean of 0.01 eV (under 1%). Faces of nearly the same energy can have very different barriers, and the search can miss a lower one. Between HfO₂, Hf₀.₅Zr₀.₅O₂ and ZrO₂ on one electrode, beyond the usual shift between those films, 30% of the barriers differed by over 0.25 eV (14% of their mean), and the worst by 2.5 eV, which can reverse the change on switching. So such a difference may come from the face that was found, and not from the film or electrode."], "members": [{"member": "Al in place of all the outermost cations", "note": "Polarised downwards: Its polarisation reversed. The film is reconstructed at both faces, which can move a barrier by several tenths of an eV. It has doubts on the k-mesh and a band edge that may pin a lower method. ", "r²SCAN+rVV10": -0.13, "PBEsol": -0.16, "LDA": -0.17, "RPBE": -0.16, "TASK": -0.1}, {"member": "Hf in place of all the outermost cations", "note": "It has doubts on the k-mesh and a band edge that may pin a lower method.", "r²SCAN+rVV10": 1.72, "PBEsol": 1.44, "LDA": 1.37, "TASK": 1.95}, {"member": "Nb in place of all the outermost cations", "note": "It has doubts on a band edge that may pin a lower method.", "r²SCAN+rVV10": 0.77, "PBEsol": 0.54, "LDA": 0.48, "RPBE": 0.6, "TASK": 0.96}, {"member": "Sn in place of all the outermost cations", "note": "It has doubts on the k-mesh and a band edge that may pin a lower method. ", "r²SCAN+rVV10": 2.5, "PBEsol": 2.13, "LDA": 2.08, "RPBE": 2.21}, {"member": "Zr in place of all the outermost cations", "note": "It has doubts on the k-mesh, carriers that may spill into the film in r²SCAN+rVV10 and a band edge that may pin a lower method.", "r²SCAN+rVV10": 1.82, "LDA": 1.47, "RPBE": 1.59, "TASK": 2.06}, {"member": "no change", "note": "It has doubts on a band edge that may pin a lower method.", "r²SCAN+rVV10": 0.33, "PBEsol": 0.16, "LDA": 0.11, "RPBE": 0.2, "TASK": 0.48}]}, {"quantity": "the upward polarisation in the film's middle, as a share of the bulk's at the same strain, after relaxing from the upward state", "methods_and_checks": ["Each is a shorted, periodic stack at 0 K, relaxed in r²SCAN+rVV10 in VASP from one domain, with interfaces that the learned potential PET-MAD proposed. The other methods are single points on that structure. The electrodes are strained onto the film, by amounts and in cells that can differ between members. An alloy is one ordered arrangement. A stack with an electrode of pure Fe, Co or Ni has collinear spin, and any other has no spin, even if it's magnetic. The barriers' changes on switching also miss our mark. Eight are a mean of 0.7 eV (130%) from measured ones, which is worse than guessing no change. SrRuO₃'s screening length on BaTiO₃ is 2.1 and 3.4 times two measured ones. An electrode twice as thick moved two stacks' changes by 0.05 eV (14 and 10%). Faces of nearly the same energy can have very different barriers, and the search can miss a lower one. Between HfO₂, Hf₀.₅Zr₀.₅O₂ and ZrO₂ on one electrode, beyond the usual shift between those films, 30% of the barriers differed by over 0.25 eV (14% of their mean), and the worst by 2.5 eV, which can reverse the change on switching. So such a difference may come from the face that was found, and not from the film or electrode."], "members": [{"member": "Al in place of all the outermost cations", "note": "Polarised downwards: Its polarisation reversed. The film is reconstructed at both faces, which can move a barrier by several tenths of an eV. It has doubts on the k-mesh and a band edge that may pin a lower method. ", "r²SCAN+rVV10": 0.86}, {"member": "Hf in place of all the outermost cations", "note": "It has doubts on the k-mesh and a band edge that may pin a lower method.", "r²SCAN+rVV10": 1.09}, {"member": "Nb in place of all the outermost cations", "note": "It has doubts on a band edge that may pin a lower method.", "r²SCAN+rVV10": 0.98}, {"member": "Sn in place of all the outermost cations", "note": "It has doubts on the k-mesh and a band edge that may pin a lower method. ", "r²SCAN+rVV10": 1.14}, {"member": "Zr in place of all the outermost cations", "note": "It has doubts on the k-mesh, carriers that may spill into the film in r²SCAN+rVV10 and a band edge that may pin a lower method.", "r²SCAN+rVV10": 1.09}, {"member": "no change", "note": "It has doubts on a band edge that may pin a lower method.", "r²SCAN+rVV10": 0.93}]}, {"quantity": "the downward polarisation in the film's middle, as a share of the bulk's at the same strain, after relaxing from the downward state", "methods_and_checks": ["Each is a shorted, periodic stack at 0 K, relaxed in r²SCAN+rVV10 in VASP from one domain, with interfaces that the learned potential PET-MAD proposed. The other methods are single points on that structure. The electrodes are strained onto the film, by amounts and in cells that can differ between members. An alloy is one ordered arrangement. A stack with an electrode of pure Fe, Co or Ni has collinear spin, and any other has no spin, even if it's magnetic. The barriers' changes on switching also miss our mark. Eight are a mean of 0.7 eV (130%) from measured ones, which is worse than guessing no change. SrRuO₃'s screening length on BaTiO₃ is 2.1 and 3.4 times two measured ones. An electrode twice as thick moved two stacks' changes by 0.05 eV (14 and 10%). Faces of nearly the same energy can have very different barriers, and the search can miss a lower one. Between HfO₂, Hf₀.₅Zr₀.₅O₂ and ZrO₂ on one electrode, beyond the usual shift between those films, 30% of the barriers differed by over 0.25 eV (14% of their mean), and the worst by 2.5 eV, which can reverse the change on switching. So such a difference may come from the face that was found, and not from the film or electrode."], "members": [{"member": "Al in place of all the outermost cations", "note": "Polarised downwards: Its polarisation reversed. The film is reconstructed at both faces, which can move a barrier by several tenths of an eV. It has doubts on the k-mesh and a band edge that may pin a lower method. ", "r²SCAN+rVV10": -0.84}, {"member": "Hf in place of all the outermost cations", "note": "It has doubts on the k-mesh and a band edge that may pin a lower method.", "r²SCAN+rVV10": 1.0}, {"member": "Nb in place of all the outermost cations", "note": "It has doubts on a band edge that may pin a lower method.", "r²SCAN+rVV10": 1.03}, {"member": "Sn in place of all the outermost cations", "note": "It has doubts on the k-mesh and a band edge that may pin a lower method. ", "r²SCAN+rVV10": 0.99}, {"member": "Zr in place of all the outermost cations", "note": "It has doubts on the k-mesh, carriers that may spill into the film in r²SCAN+rVV10 and a band edge that may pin a lower method.", "r²SCAN+rVV10": 1.01}]}, {"quantity": "the electron barrier at the top electrode, with the polarisation pointing away from it, with HSE06's band edges, in eV", "methods_and_checks": ["Each is a shorted, periodic stack at 0 K, relaxed in r²SCAN+rVV10 in VASP from one domain, with interfaces that the learned potential PET-MAD proposed. The other methods are single points on that structure. The electrodes are strained onto the film, by amounts and in cells that can differ between members. An alloy is one ordered arrangement. A stack with an electrode of pure Fe, Co or Ni has collinear spin, and any other has no spin, even if it's magnetic. A barrier is the distance from the Fermi level to the film's band edge, extrapolated to its outermost cations along the straight line of the electrostatic potential at its middle's atoms, whose slope is the field. In a polar (001) fluorite that line is fitted with a tail from each face, which falls to 31% a plane, so its field is the one that the middle would have without the faces' distortions. The values with HSE06's edges are r²SCAN+rVV10's, moved by HSE06's shift of the edge in the film's bulk, so for one bulk their changes are r²SCAN+rVV10's own. These ideal interfaces miss our marks against measured ones, which are rough, oxidised and full of defects. Our 52 barriers with HSE06's edges are a mean of 0.6 eV (28%) off, counting three that we couldn't calculate as wholly wrong, and their changes between electrodes 0.47 eV (94%), with 71% of signs right. In GaN the Fermi level always came out too near the valence band, by up to 1.2 eV. In our own tests, HSE06 in the whole stack differed from its edges alone by a mean of 0.15 eV, and by up to 0.7 (25%). An electrode twice as thick moved two stacks' barriers by up to 0.07 eV (3%), and Quantum ESPRESSO matched VASP's PBEsol barriers to a mean of 0.01 eV (under 1%). Faces of nearly the same energy can have very different barriers, and the search can miss a lower one. Between HfO₂, Hf₀.₅Zr₀.₅O₂ and ZrO₂ on one electrode, beyond the usual shift between those films, 30% of the barriers differed by over 0.25 eV (14% of their mean), and the worst by 2.5 eV, which can reverse the change on switching. So such a difference may come from the face that was found, and not from the film or electrode."], "members": [{"member": "Hf in place of all the outermost cations", "note": "It has doubts on the k-mesh and a band edge that may pin a lower method.", "HSE06's edges on r²SCAN+rVV10's line-up": 1.1}, {"member": "Nb in place of all the outermost cations", "note": "It has doubts on a band edge that may pin a lower method.", "HSE06's edges on r²SCAN+rVV10's line-up": 0.91}, {"member": "Sn in place of all the outermost cations", "note": "It has doubts on the k-mesh and a band edge that may pin a lower method. ", "HSE06's edges on r²SCAN+rVV10's line-up": 1.24}, {"member": "Zr in place of all the outermost cations", "note": "It has doubts on the k-mesh, carriers that may spill into the film in r²SCAN+rVV10 and a band edge that may pin a lower method.", "HSE06's edges on r²SCAN+rVV10's line-up": 1.03}, {"member": "no change", "note": "It has doubts on a band edge that may pin a lower method.", "HSE06's edges on r²SCAN+rVV10's line-up": 1.35}]}, {"quantity": "the electron barrier at the top electrode, with the polarisation pointing away from it, in eV", "methods_and_checks": ["Each is a shorted, periodic stack at 0 K, relaxed in r²SCAN+rVV10 in VASP from one domain, with interfaces that the learned potential PET-MAD proposed. The other methods are single points on that structure. The electrodes are strained onto the film, by amounts and in cells that can differ between members. An alloy is one ordered arrangement. A stack with an electrode of pure Fe, Co or Ni has collinear spin, and any other has no spin, even if it's magnetic. A barrier is the distance from the Fermi level to the film's band edge, extrapolated to its outermost cations along the straight line of the electrostatic potential at its middle's atoms, whose slope is the field. In a polar (001) fluorite that line is fitted with a tail from each face, which falls to 31% a plane, so its field is the one that the middle would have without the faces' distortions. These ideal interfaces miss our marks against measured ones, which are rough, oxidised and full of defects. Our 52 barriers with HSE06's edges are a mean of 0.6 eV (28%) off, counting three that we couldn't calculate as wholly wrong, and their changes between electrodes 0.47 eV (94%), with 71% of signs right. In GaN the Fermi level always came out too near the valence band, by up to 1.2 eV. In our own tests, HSE06 in the whole stack differed from its edges alone by a mean of 0.15 eV, and by up to 0.7 (25%). An electrode twice as thick moved two stacks' barriers by up to 0.07 eV (3%), and Quantum ESPRESSO matched VASP's PBEsol barriers to a mean of 0.01 eV (under 1%). Faces of nearly the same energy can have very different barriers, and the search can miss a lower one. Between HfO₂, Hf₀.₅Zr₀.₅O₂ and ZrO₂ on one electrode, beyond the usual shift between those films, 30% of the barriers differed by over 0.25 eV (14% of their mean), and the worst by 2.5 eV, which can reverse the change on switching. So such a difference may come from the face that was found, and not from the film or electrode."], "members": [{"member": "Hf in place of all the outermost cations", "note": "It has doubts on the k-mesh and a band edge that may pin a lower method.", "r²SCAN+rVV10": 0.57, "PBEsol": 0.43, "LDA": 0.38, "RPBE": 0.47, "TASK": 0.78}, {"member": "Nb in place of all the outermost cations", "note": "It has doubts on a band edge that may pin a lower method.", "PBEsol": 0.27, "LDA": 0.24, "RPBE": 0.31, "TASK": 0.55}, {"member": "Sn in place of all the outermost cations", "note": "It has doubts on the k-mesh and a band edge that may pin a lower method. ", "r²SCAN+rVV10": 0.72, "PBEsol": 0.65, "LDA": 0.62}, {"member": "Zr in place of all the outermost cations", "note": "It has doubts on the k-mesh, carriers that may spill into the film in r²SCAN+rVV10 and a band edge that may pin a lower method.", "r²SCAN+rVV10": 0.51, "LDA": 0.35, "RPBE": 0.42, "TASK": 0.69}, {"member": "no change", "note": "It has doubts on a band edge that may pin a lower method.", "r²SCAN+rVV10": 0.82, "PBEsol": 0.64, "LDA": 0.59, "TASK": 1.04}]}, {"quantity": "the top electrode's electron barrier with the polarisation pointing away from it, less that with it pointing towards it, in eV", "methods_and_checks": ["Each is a shorted, periodic stack at 0 K, relaxed in r²SCAN+rVV10 in VASP from one domain, with interfaces that the learned potential PET-MAD proposed. The other methods are single points on that structure. The electrodes are strained onto the film, by amounts and in cells that can differ between members. An alloy is one ordered arrangement. A stack with an electrode of pure Fe, Co or Ni has collinear spin, and any other has no spin, even if it's magnetic. A barrier is the distance from the Fermi level to the film's band edge, extrapolated to its outermost cations along the straight line of the electrostatic potential at its middle's atoms, whose slope is the field. In a polar (001) fluorite that line is fitted with a tail from each face, which falls to 31% a plane, so its field is the one that the middle would have without the faces' distortions. A cubic electrode on a perovskite starts from one registry in both polarities, and otherwise each polarity has its own lowest interfaces. A change in their bonding can outweigh the imperfect screening, and reverse the sign. The barriers' changes on switching also miss our mark. Eight are a mean of 0.7 eV (130%) from measured ones, which is worse than guessing no change. SrRuO₃'s screening length on BaTiO₃ is 2.1 and 3.4 times two measured ones. An electrode twice as thick moved two stacks' changes by 0.05 eV (14 and 10%). Faces of nearly the same energy can have very different barriers, and the search can miss a lower one. Between HfO₂, Hf₀.₅Zr₀.₅O₂ and ZrO₂ on one electrode, beyond the usual shift between those films, 30% of the barriers differed by over 0.25 eV (14% of their mean), and the worst by 2.5 eV, which can reverse the change on switching. So such a difference may come from the face that was found, and not from the film or electrode."], "members": [{"member": "Hf in place of all the outermost cations", "note": "It has doubts on the k-mesh and a band edge that may pin a lower method.", "r²SCAN+rVV10": -1.14, "PBEsol": -1.01, "LDA": -0.99, "RPBE": -1.01, "TASK": -1.16}, {"member": "Nb in place of all the outermost cations", "note": "It has doubts on a band edge that may pin a lower method.", "r²SCAN+rVV10": -0.38, "PBEsol": -0.27, "LDA": -0.25, "RPBE": -0.29, "TASK": -0.42}, {"member": "Sn in place of all the outermost cations", "note": "It has doubts on the k-mesh and a band edge that may pin a lower method. "}, {"member": "Zr in place of all the outermost cations", "note": "It has doubts on the k-mesh, carriers that may spill into the film in r²SCAN+rVV10 and a band edge that may pin a lower method.", "r²SCAN+rVV10": -1.31, "PBEsol": -1.15, "LDA": -1.13, "RPBE": -1.17, "TASK": -1.38}, {"member": "no change", "note": "It has doubts on a band edge that may pin a lower method.", "r²SCAN+rVV10": 0.49, "PBEsol": 0.48, "LDA": 0.48, "RPBE": 0.48, "TASK": 0.56}]}, {"quantity": "the top electrode's effective screening length, in Å", "methods_and_checks": ["Each is a shorted, periodic stack at 0 K, relaxed in r²SCAN+rVV10 in VASP from one domain, with interfaces that the learned potential PET-MAD proposed. The other methods are single points on that structure. The electrodes are strained onto the film, by amounts and in cells that can differ between members. An alloy is one ordered arrangement. A stack with an electrode of pure Fe, Co or Ni has collinear spin, and any other has no spin, even if it's magnetic. A barrier is the distance from the Fermi level to the film's band edge, extrapolated to its outermost cations along the straight line of the electrostatic potential at its middle's atoms, whose slope is the field. In a polar (001) fluorite that line is fitted with a tail from each face, which falls to 31% a plane, so its field is the one that the middle would have without the faces' distortions. The effective screening length is ε₀ times the barrier's change on switching, over the displacement field's. A cubic electrode on a perovskite starts from one registry in both polarities, and otherwise each polarity has its own lowest interfaces. A change in their bonding can outweigh the imperfect screening, and reverse the sign. The barriers' changes on switching also miss our mark. Eight are a mean of 0.7 eV (130%) from measured ones, which is worse than guessing no change. SrRuO₃'s screening length on BaTiO₃ is 2.1 and 3.4 times two measured ones. An electrode twice as thick moved two stacks' changes by 0.05 eV (14 and 10%). Faces of nearly the same energy can have very different barriers, and the search can miss a lower one. Between HfO₂, Hf₀.₅Zr₀.₅O₂ and ZrO₂ on one electrode, beyond the usual shift between those films, 30% of the barriers differed by over 0.25 eV (14% of their mean), and the worst by 2.5 eV, which can reverse the change on switching. So such a difference may come from the face that was found, and not from the film or electrode."], "members": [{"member": "Hf in place of all the outermost cations", "note": "It has doubts on the k-mesh and a band edge that may pin a lower method.", "r²SCAN+rVV10": -0.052}, {"member": "Nb in place of all the outermost cations", "note": "It has doubts on a band edge that may pin a lower method.", "r²SCAN+rVV10": -0.018}, {"member": "Sn in place of all the outermost cations", "note": "It has doubts on the k-mesh and a band edge that may pin a lower method. "}, {"member": "Zr in place of all the outermost cations", "note": "It has doubts on the k-mesh, carriers that may spill into the film in r²SCAN+rVV10 and a band edge that may pin a lower method.", "r²SCAN+rVV10": -0.06}, {"member": "no change", "note": "It has doubts on a band edge that may pin a lower method.", "r²SCAN+rVV10": 0.025}]}, {"quantity": "the built-in voltage, as the top's electron barrier less the bottom's at no displacement field, in V", "methods_and_checks": ["Each is a shorted, periodic stack at 0 K, relaxed in r²SCAN+rVV10 in VASP from one domain, with interfaces that the learned potential PET-MAD proposed. The other methods are single points on that structure. The electrodes are strained onto the film, by amounts and in cells that can differ between members. An alloy is one ordered arrangement. A stack with an electrode of pure Fe, Co or Ni has collinear spin, and any other has no spin, even if it's magnetic. A barrier is the distance from the Fermi level to the film's band edge, extrapolated to its outermost cations along the straight line of the electrostatic potential at its middle's atoms, whose slope is the field. In a polar (001) fluorite that line is fitted with a tail from each face, which falls to 31% a plane, so its field is the one that the middle would have without the faces' distortions. The four built-in voltages that we checked against measurements were a mean of 1.3 V (about 190%) off, and two had the wrong sign. Faces of nearly the same energy can have very different barriers, and the search can miss a lower one. Between HfO₂, Hf₀.₅Zr₀.₅O₂ and ZrO₂ on one electrode, beyond the usual shift between those films, 30% of the barriers differed by over 0.25 eV (14% of their mean), and the worst by 2.5 eV, which can reverse the change on switching. So such a difference may come from the face that was found, and not from the film or electrode."], "members": [{"member": "Hf in place of all the outermost cations", "note": "It has doubts on the k-mesh and a band edge that may pin a lower method.", "r²SCAN+rVV10": 0.31, "PBEsol": 0.31, "LDA": 0.3, "RPBE": 0.31, "TASK": 0.33}, {"member": "Nb in place of all the outermost cations", "note": "It has doubts on a band edge that may pin a lower method.", "r²SCAN+rVV10": -0.16, "PBEsol": -0.14, "LDA": -0.14, "RPBE": -0.14, "TASK": -0.18}, {"member": "Sn in place of all the outermost cations", "note": "It has doubts on the k-mesh and a band edge that may pin a lower method. "}, {"member": "Zr in place of all the outermost cations", "note": "It has doubts on the k-mesh, carriers that may spill into the film in r²SCAN+rVV10 and a band edge that may pin a lower method.", "r²SCAN+rVV10": 0.34, "PBEsol": 0.35, "LDA": 0.34, "RPBE": 0.34, "TASK": 0.34}]}, {"quantity": "the energy polarised upwards less downwards, in J/m²", "methods_and_checks": ["Each is a shorted, periodic stack at 0 K, relaxed in r²SCAN+rVV10 in VASP from one domain, with interfaces that the learned potential PET-MAD proposed. The other methods are single points on that structure. The electrodes are strained onto the film, by amounts and in cells that can differ between members. An alloy is one ordered arrangement. A stack with an electrode of pure Fe, Co or Ni has collinear spin, and any other has no spin, even if it's magnetic. These energies have no measured values to be checked against. Faces of nearly the same energy can have very different barriers, and the search can miss a lower one. Between HfO₂, Hf₀.₅Zr₀.₅O₂ and ZrO₂ on one electrode, beyond the usual shift between those films, 30% of the barriers differed by over 0.25 eV (14% of their mean), and the worst by 2.5 eV, which can reverse the change on switching. So such a difference may come from the face that was found, and not from the film or electrode."], "members": [{"member": "Hf in place of all the outermost cations", "note": "It has doubts on the k-mesh and a band edge that may pin a lower method.", "r²SCAN+rVV10": -0.98, "PBEsol": -0.93, "LDA": -0.72, "RPBE": -1.43}, {"member": "Nb in place of all the outermost cations", "note": "It has doubts on a band edge that may pin a lower method.", "PBEsol": -0.53, "LDA": -0.46, "RPBE": -0.7}, {"member": "Sn in place of all the outermost cations", "note": "It has doubts on the k-mesh and a band edge that may pin a lower method. ", "r²SCAN+rVV10": -1.9, "PBEsol": -1.95, "LDA": -1.69, "RPBE": -2.62}, {"member": "Zr in place of all the outermost cations", "note": "It has doubts on the k-mesh, carriers that may spill into the film in r²SCAN+rVV10 and a band edge that may pin a lower method.", "r²SCAN+rVV10": -1.13, "PBEsol": -1.01, "LDA": -0.82, "RPBE": -1.51}]}]}